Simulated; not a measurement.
{"molecule": "V(NMe2)3", "what": "How tris(dimethylamido)vanadium ionises, takes up an electron and breaks into ions, in the gas", "formula": "C6H18N3V", "ligands": {"NMe2": "dimethylamido"}, "about": "Each species is calculated as one molecule in vacuum, in its lowest form found. Molecules are chosen to fill series, and some have never been made.", "series": ["The ions of M(NMe2)3, in the gas", "The ions of VX3, in the gas", "The ions of V(NMe2)ₙ, in the gas", "Ions by the loss of NMe2 from M(NMe2)3, in the gas", "Ions by the loss of X from VX3, in the gas", "Ions by the loss of NMe2 from V(NMe2)ₙ, in the gas"], "method": {"program": "PySCF 2.15.1, with density fitting. Our own code converges most of its orbitals, by direct minimisation, moves the atoms, and does some of its sums in a faster order.", "structures": "Relaxed in ωB97X-D3(BJ) and def2-TZVP (def2-SVP on C and H past 12 atoms), with core potentials beyond Kr, and with diffuse s and p functions for an anion. Differences of its forces gave the harmonic vibrations. Hirshfeld's charges and spins rest on spherical, spin-restricted Hartree–Fock atoms in their ground configurations, with fractional fillings.", "search": "A neutral's shapes, conformers and spins were searched with the learned potential OrbMol-v2, and then with DFT. Each ion was relaxed in its likely spins, first in def2-SVP, from the neutral's structure, from forms that the potential proposed and, with up to 8 atoms, from stretched and bent ones. NMe2⁺ also started with a hydrogen moved on to the radical's N, O or S. An ion is given in the lowest form that any start reached, even if its bonds changed. Other isomers weren't searched for, and may lie lower.", "energies": "Differences of single points on those structures, with all electrons and scalar relativity (X2C), in x2c-TZVPPall with diffuse s, p and d functions (on H, x2c-TZVPall with a diffuse s). Each electronic state is the lowest found in ωB97X-D3(BJ), and the other methods start from it. Open shells are unrestricted, and so is a singlet where that was found to lower it. The main method is ωB97M-V, whose VV10 term is added after convergence, and B2GP-PLYP is a double hybrid. Each species has the spin that is lowest in ωB97M-V, unless all three other functionals put another lower. PBE0, and r²SCAN more so, tend to spread a hole or an extra electron too widely, which makes such ions too stable. An anion counts only if it holds its electron, in ωB97M-V and at its own structure, since the energy of one that doesn't depends on the basis.", "shared_terms": "Every method's value includes the same spin–orbit shift, from two-component X2C with Boettger's screening, in a split-valence basis, with 30% exact and 70% non-collinear Slater exchange, whose spin part is scaled where a transition metal's spin would otherwise change. In tests that scaling itself lowered a state by up to 0.14 eV (2% of an ionisation energy), and which states had it isn't recorded. The shift can also miss much of a degenerate level's lowering, which matters most in small radicals of heavy metals. Adiabatic values and thresholds are for 0 K, with the same unscaled zero-point energies. Vertical ones have none. An affinity is positive where the anion lies below the neutral.", "neutrals_whose_search_was_refined_in_PBE0-D3(BJ)_in_dft": ["V(NMe2)3", "NMe2"]}, "checks_against_measurements": ["On 24 measured vertical ionisation energies of transition metals' compounds (d⁰ and d¹⁰ halides and oxides, metallocenes and two carbonyls), ωB97M-V is off by a mean of 0.22 eV (2.3%), which passes the limit of 5% that was set beforehand, as do its trends. It had no case like this one, so this counts as unchecked.", "On 23 measured adiabatic ionisation energies of transition metals' compounds (small oxides, carbonyls, Cp compounds and three monofluorides), ωB97M-V is off by a mean of 0.22 eV (2.9%), which passes the limit of 5% that was set beforehand, as do its trends. It had no case like this one, so this counts as unchecked.", "On 36 measured adiabatic electron affinities of transition metals' compounds (mostly oxides and carbonyls, with only two halides), ωB97M-V is off by a mean of 0.20 eV (9.8%), which passes the limit of 12% that was set beforehand, as do its trends. It had no case like this one, so this counts as unchecked.", "On 14 measured vertical detachment energies (two thirds of them of metal halides' closed-shell anions), ωB97M-V is off by a mean of 0.13 eV (2.7%), but that is too few to judge. It gave no value for 1 more. Its mean signed error is -2.0%, and its largest is 0.22 eV. Its differences between related molecules are 17% off, and 5 of the 5 that are clearly not zero have the right sign. The other methods' mean errors are PBE0-D3(BJ) 11.1% on 14, r²SCAN-D4 15.0% on 14, B2GP-PLYP-D3(BJ) 5.4% on 14, CCSD(T) 1.2% on 14.", "On 16 measured thresholds of dissociative ionisation (of halomethanes, three hydrides and three carbonyls), ωB97M-V is off by a mean of 0.25 eV (2.1%), which passes the limit of 3% that was set beforehand, as do its trends. It had no case like this one, so this counts as unchecked.", "Vertical affinities and the other thresholds have no check of their own."], "check_of_the_search": "120 of these molecules, of up to 25 atoms, were drawn at random and calculated again from other starts, with twice the search. Of 63 main-group ones, 59 kept their ionisation energies and adiabatic affinity within 0.05 eV (about 0.5% of an ionisation energy), and in 1 a value changed by over 0.2 eV or only one search found the ion. Of 57 with a transition metal, 54 kept their ionisation energies and adiabatic affinity within 0.05 eV (about 0.5% of an ionisation energy), and in none a value changed by over 0.2 eV or only one search found the ion.", "check_in_a_second_code": "Psi4 1.11 repeated ωB97M-V's single points for 56 small molecules drawn at random, from its own first guess and with no search for the electronic state. Of 99 adiabatic ionisation energies and affinities, 88 agree within 0.02 eV (about 0.2% of an ionisation energy, or 1% of an affinity), and 9 differ by over 0.1 eV. In 8 of those Psi4's total energies are the higher, as they would be if it stopped in a higher state. The median difference is 0.3 meV. ", "doubts": ["Some of these results are doubtful; see the notes after them."], "ionisation": {"vertical_ionisation_energy": {"eV": {"ωB97M-V": 6.67, "PBE0-D3(BJ)": 6.47, "r²SCAN-D4": 6.23, "B2GP-PLYP-D3(BJ)": 6.88}, "agreement": "They agree on its sign, and span 0.65 eV (10% of ωB97M-V's).", "of_which_eV": {"spin–orbit": 0.0}}, "adiabatic_ionisation_energy": {"eV": {"ωB97M-V": 6.05, "PBE0-D3(BJ)": 5.89, "r²SCAN-D4": 5.6, "B2GP-PLYP-D3(BJ)": 5.78}, "agreement": "They agree on its sign, and span 0.45 eV (7% of ωB97M-V's).", "of_which_eV": {"zero-point": 0.07, "spin–orbit": 0.0}}, "the_ion's_relaxation_from_the_neutral's_structure_in_ωB97M-V_eV": -0.69, "the_orbital_that_is_emptied_in_ωB97M-V": {"percent_on": {"V 3d": 81, "V 4s": 12}, "rms_radius_Å": 1.2, "without_that_electron_it_is_a": "doublet"}}, "attachment": {"adiabatic_electron_affinity": {"eV": {"ωB97M-V": 0.65, "PBE0-D3(BJ)": 0.57, "r²SCAN-D4": 0.39, "B2GP-PLYP-D3(BJ)": 0.48}, "agreement": "They agree on its sign, and span 0.26 eV (40% of ωB97M-V's).", "of_which_eV": {"zero-point": 0.14, "spin–orbit": 0.0}}, "anion's_vertical_detachment_energy": {"eV": {"ωB97M-V": 1.2, "PBE0-D3(BJ)": 1.19, "r²SCAN-D4": 1.11, "B2GP-PLYP-D3(BJ)": 1.08}, "agreement": "They agree on its sign, and span 0.12 eV (10% of ωB97M-V's).", "of_which_eV": {"spin–orbit": 0.0}}, "the_extra_electron's_orbital_in_the_relaxed_anion_in_ωB97M-V": {"percent_on": {"V 3d": 76, "V 4s": 20}, "rms_radius_Å": 1.4, "without_that_electron_it_is_a": "triplet"}, "notes": ["At the neutral's structure, V(NMe2)3⁻ isn't bound in these calculations, so no vertical affinity is given."]}, "breaking": {"a_threshold_is": "The least energy that an electron has to bring, for two parts at rest in their lowest forms. An ion can appear later than that, since no barrier or rate of breaking is calculated, and attachment happens only at the molecule's resonances, which aren't calculated either. A negative threshold means that the step gives out energy. To break a bond into neutrals or an ion pair, an electron usually has to excite the molecule first, which can take several eV more than the energy given. Only the breaks that are listed were calculated, and another, such as one within a ligand or the loss of H2 or HX, may need less.", "breaks": [{"parts": [{"species": "V(NMe2)2", "name": "bis(dimethylamido)vanadium", "spins": {"V(NMe2)2": "quartet", "V(NMe2)2⁺": "triplet", "V(NMe2)2⁻": "quintet"}, "in_ωB97M-V_eV": {"adiabatic ionisation energy": 6.09, "adiabatic electron affinity": 0.32}}, {"species": "NMe2", "name": "dimethylaminyl radical", "spins": {"NMe2": "doublet", "NMe2⁺": "singlet", "NMe2⁻": "singlet"}, "in_ωB97M-V_eV": {"adiabatic ionisation energy, to NMe2⁺ (rearranged)": 5.76, "adiabatic electron affinity": 0.47}, "notes": ["NMe2⁺ has 1 stretched or broken C–H bond (1.97 Å) and 1 new N–H contact at a bonding distance (1.02 Å).", "In the search's def2-SVP, the lowest form with the neutral's bonds is a triplet 3.2 eV higher, which may not be a minimum."]}], "thresholds": [{"bond dissociation energy at 0 K": "V(NMe2)3 → V(NMe2)2 + NMe2", "eV": {"ωB97M-V": 3.04, "PBE0-D3(BJ)": 2.97, "r²SCAN-D4": 3.02, "B2GP-PLYP-D3(BJ)": 3.19}, "agreement": "They agree on its sign, and span 0.22 eV (7% of ωB97M-V's).", "of_which_eV": {"zero-point": -0.15, "spin–orbit": 0.0}}, {"dissociative ionisation": "e⁻ + V(NMe2)3 → V(NMe2)2⁺ + NMe2 + 2 e⁻", "eV": {"ωB97M-V": 9.13, "PBE0-D3(BJ)": 8.97, "r²SCAN-D4": 8.82, "B2GP-PLYP-D3(BJ)": 9.07}, "agreement": "They agree on its sign, and span 0.31 eV (3% of ωB97M-V's).", "of_which_eV": {"zero-point": -0.1, "spin–orbit": 0.0}, "dissociation_energy_of_V(NMe2)3⁺_into_these_in_ωB97M-V_eV": 3.08}, {"dissociative ionisation": "e⁻ + V(NMe2)3 → V(NMe2)2 + NMe2⁺ (rearranged) + 2 e⁻", "eV": {"ωB97M-V": 8.79, "PBE0-D3(BJ)": 8.86, "r²SCAN-D4": 9.01, "B2GP-PLYP-D3(BJ)": 8.92}, "agreement": "They agree on its sign, and span 0.22 eV (3% of ωB97M-V's).", "of_which_eV": {"zero-point": 0.0, "spin–orbit": 0.0}, "dissociation_energy_of_V(NMe2)3⁺_into_these_in_ωB97M-V_eV": 2.74}, {"dissociative attachment": "e⁻ + V(NMe2)3 → V(NMe2)2⁻ + NMe2", "eV": {"ωB97M-V": 2.72, "PBE0-D3(BJ)": 2.59, "r²SCAN-D4": 2.72, "B2GP-PLYP-D3(BJ)": 2.91}, "agreement": "They agree on its sign, and span 0.32 eV (12% of ωB97M-V's).", "of_which_eV": {"zero-point": -0.22, "spin–orbit": 0.0}, "dissociation_energy_of_V(NMe2)3⁻_into_these_in_ωB97M-V_eV": 3.37}, {"dissociative attachment": "e⁻ + V(NMe2)3 → V(NMe2)2 + NMe2⁻", "eV": {"ωB97M-V": 2.57, "PBE0-D3(BJ)": 2.57, "r²SCAN-D4": 2.62, "B2GP-PLYP-D3(BJ)": 2.73}, "agreement": "They agree on its sign, and span 0.16 eV (6% of ωB97M-V's).", "of_which_eV": {"zero-point": -0.22, "spin–orbit": 0.0}, "dissociation_energy_of_V(NMe2)3⁻_into_these_in_ωB97M-V_eV": 3.22}, {"ion pair": "e⁻ + V(NMe2)3 → V(NMe2)2⁻ + NMe2⁺ (rearranged) + e⁻", "eV": {"ωB97M-V": 8.48, "PBE0-D3(BJ)": 8.48, "r²SCAN-D4": 8.72, "B2GP-PLYP-D3(BJ)": 8.64}, "agreement": "They agree on its sign, and span 0.24 eV (3% of ωB97M-V's).", "of_which_eV": {"zero-point": -0.07, "spin–orbit": 0.0}}]}], "notes": ["In ωB97M-V the lowest dissociative ionisation here is e⁻ + V(NMe2)3 → V(NMe2)2 + NMe2⁺ (rearranged) + 2 e⁻, at 8.79 eV. Another is lower in r²SCAN-D4.", "Of the thresholds given, the lowest whose ion keeps its own bonds is e⁻ + V(NMe2)3 → V(NMe2)2⁺ + NMe2 + 2 e⁻, at 9.13 eV.", "In ωB97M-V the lowest dissociative attachment here is e⁻ + V(NMe2)3 → V(NMe2)2 + NMe2⁻, at 2.57 eV. It's the lowest in the other methods too."]}, "structures": [{"species": "V(NMe2)3", "spin": "triplet", "⟨S²⟩_in_ωB97M-V": 2.03, "spins_relaxed": ["singlet", "triplet"], "electronic_energies_of_other_low_spins_over_this_one_eV": {"singlet": {"ωB97M-V": 0.44, "PBE0-D3(BJ)": 0.44, "r²SCAN-D4": 0.43, "B2GP-PLYP-D3(BJ)": 0.45, "note": "This is a mixture of spins (⟨S²⟩ is 1.00 in ωB97M-V), so the pure singlet's gap may differ much. It's probably about twice as large."}}, "in_ωB97X-D3(BJ)": {"parts": [{"part": "V", "count": 1, "Hirshfeld_charge_e": 0.41, "Hirshfeld_spin": 1.97}, {"part": "NMe2", "count": 3, "distances_Å": {"V–N": 1.867}, "Hirshfeld_charge_e": -0.12, "Hirshfeld_spin": -0.01}], "angles_degrees": {"N–V–N": [115, 116, 118]}, "zero_point_energy_eV": 6.689, "atoms_Å": "V 0.000 0.000 0.000; C 0.838 1.782 2.170; N 1.194 0.737 1.231; C 2.559 0.277 1.403; H -0.206 2.094 2.019; H 0.946 1.438 3.219; H 1.482 2.676 2.050; H 3.288 1.095 1.243; H 2.786 -0.525 0.683; H 2.726 -0.120 2.424; C -2.519 0.124 1.579; N -1.808 0.330 0.337; C -2.686 0.523 -0.798; H -1.804 -0.052 2.398; H -3.201 -0.749 1.529; H -3.132 1.006 1.850; H -3.283 1.453 -0.711; H -2.100 0.609 -1.733; H -3.396 -0.319 -0.931; C 0.141 -1.961 -2.063; N 0.476 -1.673 -0.683; C 0.870 -2.845 0.065; H -0.659 -2.724 -2.152; H 1.016 -2.325 -2.637; H -0.217 -1.048 -2.575; H 1.078 -2.572 1.112; H 0.080 -3.623 0.067; H 1.787 -3.308 -0.351"}}, {"species": "V(NMe2)3⁺", "spin": "doublet", "⟨S²⟩_in_ωB97M-V": 0.8, "spins_relaxed": ["doublet", "quartet"], "starts_relaxed": {"by the learned potential": 44, "by DFT": 3}, "in_ωB97X-D3(BJ)": {"parts": [{"part": "V", "count": 1, "Hirshfeld_charge_e": 0.53, "Hirshfeld_spin": 1.17}, {"part": "NMe2", "count": 1, "distances_Å": {"V–N": 1.782}, "Hirshfeld_charge_e": 0.17, "Hirshfeld_spin": -0.05}, {"part": "NMe2", "count": 1, "distances_Å": {"V–N": 1.773}, "Hirshfeld_charge_e": 0.18, "Hirshfeld_spin": -0.01}, {"part": "NMe2", "count": 1, "distances_Å": {"V–N": 1.815}, "Hirshfeld_charge_e": 0.11, "Hirshfeld_spin": -0.11}], "angles_degrees": {"N–V–N": [111, 112, 117]}, "zero_point_energy_eV": 6.759, "atoms_Å": "V 0.000 0.000 0.000; C 0.598 1.052 2.757; N 0.905 0.590 1.417; C 2.307 0.659 1.016; H -0.480 0.968 2.942; H 1.136 0.445 3.504; H 0.899 2.106 2.882; H 2.696 1.686 1.113; H 2.422 0.368 -0.051; H 2.937 -0.025 1.610; C -2.868 0.183 0.989; N -1.732 0.364 0.112; C -1.972 0.928 -1.208; H -2.537 -0.281 1.928; H -3.622 -0.473 0.518; H -3.344 1.151 1.218; H -2.325 1.970 -1.163; H -1.014 0.954 -1.793; H -2.675 0.322 -1.806; C -0.734 -2.511 -1.201; N 0.283 -1.717 -0.513; C 1.443 -2.524 -0.144; H -1.108 -3.312 -0.541; H -0.303 -2.977 -2.102; H -1.584 -1.886 -1.507; H 2.188 -1.929 0.400; H 1.133 -3.362 0.502; H 1.920 -2.941 -1.047"}}, {"species": "V(NMe2)3⁻", "spin": "quartet", "⟨S²⟩_in_ωB97M-V": 3.76, "spins_relaxed": ["doublet", "quartet"], "starts_relaxed": {"by the learned potential": 56, "by DFT": 5}, "in_ωB97X-D3(BJ)": {"parts": [{"part": "V", "count": 1, "Hirshfeld_charge_e": 0.24, "Hirshfeld_spin": 2.74}, {"part": "NMe2", "count": 3, "distances_Å": {"V–N": 1.98}, "Hirshfeld_charge_e": -0.41, "Hirshfeld_spin": 0.09}], "angles_degrees": {"N–V–N": [120]}, "zero_point_energy_eV": 6.546, "atoms_Å": "V 0.000 0.000 0.000; C 2.419 1.009 1.527; N 1.232 1.336 0.787; C 1.053 2.758 0.692; H 2.554 -0.086 1.575; H 3.347 1.432 1.069; H 2.398 1.388 2.579; H 0.971 3.253 1.691; H 0.128 2.995 0.138; H 1.896 3.272 0.166; C -2.483 0.113 1.737; N -1.936 0.078 0.409; C -2.975 0.114 -0.583; H -1.674 0.106 2.488; H -3.151 -0.756 1.960; H -3.099 1.027 1.930; H -3.599 1.040 -0.531; H -2.541 0.066 -1.597; H -3.690 -0.741 -0.493; C 1.512 -1.155 -2.361; N 0.705 -1.409 -1.199; C 0.479 -2.817 -1.021; H 1.040 -1.514 -3.309; H 2.513 -1.651 -2.312; H 1.693 -0.072 -2.474; H -0.158 -2.996 -0.137; H -0.036 -3.288 -1.895; H 1.423 -3.398 -0.874"}}], "notes_on_the_results": {"doubts": ["In the reference determinant of B2GP-PLYP-D3(BJ), V(NMe2)3⁺ is a mixture of spins (⟨S²⟩ is 1.17, against 0.75 for a pure doublet), which makes B2GP-PLYP-D3(BJ) less sure.", "In the reference determinant of B2GP-PLYP-D3(BJ), V(NMe2)2⁺ is a mixture of spins (⟨S²⟩ is 2.20, against 2.00 for a pure triplet), which makes B2GP-PLYP-D3(BJ) less sure.", "The triplet of V(NMe2)2⁻ lies too close to its quintet to be sure of its spin.", "In the reference determinant of B2GP-PLYP-D3(BJ), V(NMe2)3⁺ at the neutral's structure is a mixture of spins (⟨S²⟩ is 1.50, against 0.75 for a pure doublet), which makes B2GP-PLYP-D3(BJ) less sure."]}, "run_times": ["ωB97X-D3(BJ) relaxations of a neutral species, with its vibrations, and its single points in four functionals and with spin–orbit coupling, and its ions at that structure, its Hartree–Fock orbitals and its dipole in small fields, in PySCF (28 atoms): 3,475 s on 16 vCPUs (AMD EPYC).", "search over the ions' shapes, conformers and spins, with the learned potential OrbMol-v2, 3 runs (9 to 28 atoms): 78 to 296 s each on 4 vCPUs (AMD EPYC).", "ωB97X-D3(BJ) relaxations of a cation, with its vibrations, and its single points in four functionals and with spin–orbit coupling, in PySCF (28 atoms): 3,129 s on 16 vCPUs (AMD EPYC).", "ωB97X-D3(BJ) relaxations of an anion, with its vibrations, and its single points in four functionals and with spin–orbit coupling, in PySCF (28 atoms): 3,571 s on 16 vCPUs (AMD EPYC).", "search over shapes, conformers and spins, with the learned potential OrbMol-v2 (19 atoms): 53 s on 4 vCPUs (AMD EPYC).", "ωB97X-D3(BJ) relaxations of a neutral species, with its vibrations, and its single points in four functionals and with spin–orbit coupling, and its ions at that structure, its Hartree–Fock orbitals and its dipole in small fields, in PySCF (19 atoms): 2,237 s on 8 vCPUs (AMD EPYC).", "ωB97X-D3(BJ) relaxations of a cation, with its vibrations, and its single points in four functionals and with spin–orbit coupling, in PySCF (19 atoms): 2,951 s on 8 vCPUs (AMD EPYC).", "ωB97X-D3(BJ) relaxations of an anion, with its vibrations, and its single points in four functionals and with spin–orbit coupling, in PySCF (19 atoms): 2,137 s on 8 vCPUs (AMD EPYC).", "ωB97X-D3(BJ) relaxations of a neutral species, with its vibrations, and its single points in four functionals and with spin–orbit coupling, and its ions at that structure, its Hartree–Fock orbitals and its dipole in small fields, in PySCF (9 atoms): 333 s on 4 vCPUs (AMD EPYC).", "ωB97X-D3(BJ) relaxations of a cation, with its vibrations, and its single points in four functionals and with spin–orbit coupling, in PySCF (9 atoms): 185 s on 4 vCPUs (Intel Xeon).", "ωB97X-D3(BJ) relaxations of an anion, with its vibrations, and its single points in four functionals and with spin–orbit coupling, in PySCF (9 atoms): 236 s on 4 vCPUs (AMD EPYC)."]}